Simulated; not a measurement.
{"formula": "Sr2ScF7", "space_group": "P2_1/c", "property": "orbital make-up of the electronic states", "method": {"name": "r²SCAN, with Löwdin's projections of the states", "program": "our DFT code", "known_error": "In our tests on 61 crystals, our DFT code and VASP agreed within 0.05 eV on a centre and 1 point on a share nine times in ten, but another choice of orbitals often changes a share by 10 to 60% of itself, and typically moves a centre by 0.1 eV, or by 0.3 for an early metal's d and 0.7 for a metal's p."}, "notes": ["Our DFT code projects the states on free atoms' orbitals, made orthogonal by Löwdin's method, and our own script averages over energy, so counts and shares are approximate.", "A shell's centre is the mean energy of the middle 80% of its filled states, over all its element's atoms, and its marks are the means around their 10% and 90% points. Its count includes its share of the bonds, so a formally empty shell has one too.", "What a shell has below the lowest energy that is counted, as in the 2s bands of N, O and F, is left out, so its count can be short.", "Energies are from the valence-band top, and states are counted down to −12 eV. A shell may have gaps between its marks, so its centre is a mean and needn't be a level. Weight in a distant band can pull a mark far out, and the centre too.", "The shares of the highest filled and the lowest empty state are means over any states that are degenerate with them. Those within 0.3 eV can differ, since a flatter band nearby can outweigh that state.", "The rest of the states lies in shells that aren't named, such as most elements' outer s, or in no orbital, as between the atoms. Most metals' empty p shells aren't projected on, so their neighbours' counts and shares take in part of that weight.", "The empty d shell of Sr is projected on for the shares, and not for the counts.", "The d shells of Sr and Sc are wide enough to take in part of the neighbours' states, so their weight in the filled states can be too high.", "The remaining notes are on the crystal's structure and ground state.", "The gap of a halide in r²SCAN is typically 25 to 35% too narrow, by our tests."], "values": {"filled_shells": {"Sc 3d": {"electrons_per_atom": 1.0, "centre_eV": -2.07, "lower_mark_eV": -2.6, "upper_mark_eV": -1.1}, "F 2p": {"electrons_per_atom": 5.7, "centre_eV": -1.31, "lower_mark_eV": -2.4, "upper_mark_eV": -0.3}}, "shares_within_0.3_eV_of_the_valence_band_top_percent": {"F 2p": 98, "Sr 4d": 1, "the rest": 1}, "shares_within_0.3_eV_of_the_conduction_band_bottom_percent": {"Sc 3d": 88, "F 2p": 8, "Sr 4d": 2, "the rest": 2}, "shares_of_the_highest_filled_state_percent": {"F 2p": 98, "the rest": 1}, "shares_of_the_lowest_empty_state_percent": {"Sc 3d": 88, "F 2p": 7, "Sr 4d": 3, "the rest": 2}}, "structure": {"cell": {"a": 5.426, "b": 12.186, "c": 8.233, "beta": 90.52}, "sites": [["Sr", "4e", 0.2369, 0.0618, 0.3238], ["Sr", "4e", 0.2366, 0.7204, 0.4469], ["Sc", "4e", 0.2791, 0.1257, 0.7854], ["F", "4e", 0.0156, 0.2457, 0.3048], ["F", "4e", 0.0166, 0.1048, 0.5918], ["F", "4e", 0.2029, 0.5381, 0.2893], ["F", "4e", 0.2067, 0.138, 0.0275], ["F", "4e", 0.3808, 0.574, 0.6279], ["F", "4e", 0.4905, 0.2309, 0.2963], ["F", "4e", 0.4908, 0.1051, 0.5762]], "relaxed_in": "r²SCAN", "starting_structure": "a calculated one from the Materials Project"}, "ground_state": {"method": "r²SCAN", "program": "our DFT code", "energy_above_hull_meV_per_atom": 0, "magnetic_order": "none"}, "run_times": {"this_property": ["Our DFT code, r²SCAN single point with density of states, 2 runs (40 atoms, 45 k-points, 350-point k-mesh for the density of states): 83 s to 1.7 min each on 16 vCPUs (AMD EPYC).", "Of these, the runs added for the analysis of the shells (methods run: r²SCAN) used 22 vCPU-minutes.", "Of these, the runs added for the analysis of the band edges (methods run: r²SCAN) used 27 vCPU-minutes.", "A calculation may also rest on runs that weren't added for it."]}}